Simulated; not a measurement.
{"formula": "TiTaW3", "space_group": "Cm", "property": "relaxed structure and formation energy", "method": {"name": "r²SCAN", "program": "dft", "known_error": "On alloys and other crystals with few anions or none in our tests, it missed measured formation enthalpies by 0.05 eV per atom and volumes by 1.5% on average. Its competing phases and elements may have used any of our builds. Put on one zero, their energies agreed within 0.13 meV per atom in nine of ten, but about one magnetic run in fifty ended in another state."}, "notes": ["A learned potential took the relaxation's first steps, and DFT finished it. No distortion of lower symmetry was looked for, except any that an order of spins or orbitals brings, so the crystal may be unstable against one.", "The values with spin–orbit coupling rest on a further run, with no atom moved. All the others leave it out.", "The hull is built from a list of measured and predicted phases of these elements, in the same method. Most of those were relaxed by a learned potential and then loosely by DFT, which in a few left the potential's cell as it was.", "In our tests the cohesive energies of 22 transition metals missed by 0.4 eV per atom on average, and a compound carries its elements' errors in proportion.", "The states at the Fermi level are averaged over about 0.1 eV.", "A label such as Ti1 counts that element's sites, in the structure's order.", "The formation energy is relative to ω-Ti (lower in r²SCAN than its usual form), bcc Ta and bcc W.", "Our list of phases has no other structure of this formula, so none was compared."], "structure": {"cell": {"a": 13.115, "b": 4.528, "c": 5.54, "beta": 97.91}, "sites": [["Ti", "2a", 0, 0, 0], ["Ti", "2a", 0.3913, 0, 0.7956], ["Ta", "2a", 0.1947, 0, 0.3963], ["Ta", "2a", 0.7945, 0, 0.0961], ["W", "2a", 0.1929, 0, 0.8941], ["W", "2a", 0.4006, 0, 0.2976], ["W", "2a", 0.5912, 0, 0.198], ["W", "2a", 0.5965, 0, 0.7004], ["W", "2a", 0.7971, 0, 0.5969], ["W", "2a", 0.9905, 0, 0.5019]], "relaxed_in": "r²SCAN", "before_relaxation": {"source": "a calculated one from the Alexandria database", "space_group": "Cm", "cell": {"a": 13.184, "b": 4.546, "c": 5.556, "beta": 97.88}, "sites": [["Ti", "2a", 0, 0, 0], ["Ti", "2a", 0.3921, 0, 0.7956], ["Ta", "2a", 0.1951, 0, 0.3962], ["Ta", "2a", 0.7951, 0, 0.0962], ["W", "2a", 0.1934, 0, 0.8941], ["W", "2a", 0.4006, 0, 0.2975], ["W", "2a", 0.5919, 0, 0.1971], ["W", "2a", 0.5966, 0, 0.7], ["W", "2a", 0.7974, 0, 0.5974], ["W", "2a", 0.9914, 0, 0.5019]]}}, "values": {"formation_energy_eV_per_atom": -0.056, "energy_above_hull_meV_per_atom": 36, "cohesive_energy_eV_per_atom": 7.37, "band_gap_eV": 0.0, "states_at_fermi_level_per_eV_per_atom": 0.76, "unenhanced_sommerfeld_coefficient_mJ_per_K2_per_mol_of_atoms": 1.79, "density_g_per_cm3": 15.91, "volume_Å3_per_atom": 16.29, "magnetic_order": "none", "formation_energy_with_spin_orbit_eV_per_atom": -0.049, "band_gap_with_spin_orbit_eV": 0.0, "states_at_fermi_level_with_spin_orbit_per_eV_per_atom": 0.74, "dimensions_of_bonding": 3, "is_polar": true, "nearest_neighbours_Å": {"W–W": 2.63, "Ti–W": 2.68, "Ta–W": 2.76}, "neighbours": {"Ti1": "10 W (5 at 2.68 to 2.80 and 5 at 3.17 to 3.23 Å), 2 Ta at 2.82 and 3.13 Å and 2 Ti at 2.83 Å", "Ti2": "9 W (6 at 2.73 to 2.81 and 3 at 3.17 to 3.20 Å), 2 Ti at 2.83 Å and 3 Ta (1 at 3.16 and 2 at 3.18 Å)", "Ta1": "10 W (8 at 2.76 to 2.83 and 2 at 3.20 Å), 2 Ti at 3.13 and 3.16 Å and 2 Ta at 3.19 Å", "Ta2": "9 W (7 at 2.77 to 2.81 and 2 at 3.16 to 3.17 Å), 3 Ti (1 at 2.82 and 2 at 3.18 Å) and 2 Ta at 3.19 Å", "W1": "2 Ti at 2.68 and 2.73 Å, 8 W (2 at 2.74 and 6 at 3.19 to 3.28 Å) and 4 Ta (1 at 2.76 and 3 at 2.78 Å)", "W2": "7 W (3 at 2.63 to 2.73 and 4 at 3.16 to 3.28 Å), 4 Ti (1 at 2.77, 1 at 2.78 and 2 at 3.18 Å) and 3 Ta (2 at 2.81 and 1 at 2.83 Å)", "W3": "8 W (3 at 2.63 to 2.78 and 5 at 3.21 to 3.25 Å), 3 Ti (2 at 2.72 and 1 at 3.20 Å) and 3 Ta (2 at 2.79 and 1 at 2.80 Å)", "W4": "8 W (7 at 2.74 to 2.80 and 1 at 3.16 Å), 3 Ti (1 at 2.81 and 2 at 3.17 Å) and 3 Ta (1 at 3.16 and 2 at 3.20 Å)", "W5": "7 W (2 at 2.66 to 2.77 and 5 at 3.21 to 3.25 Å), 3 Ti (2 at 2.74 and 1 at 3.23 Å) and 4 Ta (2 at 2.77 and 2 at 2.78 Å)", "W6": "8 W (5 at 2.66 to 2.80 and 3 at 3.19 to 3.21 Å), 4 Ti (1 at 2.75, 1 at 2.80 and 2 at 3.17 Å) and 2 Ta at 2.82 and 3.17 Å"}, "lowest_mixture_of_other_formulas": [{"formula": "TaW2", "space_group": "I4/mmm", "share_of_atoms": 0.6, "formation_energy_eV_per_atom": -0.119, "structure_is_from": "OQMD"}, {"formula": "TiW4", "space_group": "R-3m", "share_of_atoms": 0.25, "formation_energy_eV_per_atom": -0.085, "structure_is_from": "our own calculations"}, {"formula": "Ti", "share_of_atoms": 0.15}], "energy_above_that_mixture_meV_per_atom": 36}, "notes_on_the_results": {"notes": ["The relaxed crystal is itself among the listed phases, one from Alexandria.", "No lower state came from starting with parallel or opposed spins."]}, "run_times": {"relaxation_and_ground_state": ["The learned potential PET-MAD, first guess at the structure, which DFT may not use (10 atoms): 8 s on 4 vCPUs (AMD EPYC).", "r²SCAN single point, 5 runs (10 atoms): from 16 s (200 k-points, light settings) to 31 s (192 k-points, light settings) on 4 vCPUs (AMD EPYC), summing to 1.9 min.", "r²SCAN single point, 18 runs: from 11 s (10 atoms, 192 k-points, spin-polarised, light settings) to 46 s (20 atoms, 120 k-points, spin-polarised, light settings) on 16 vCPUs, summing to 5.3 min.", "r²SCAN relaxation, 2 runs (10 atoms): 17 s (240 k-points, 6 steps) and 32 s (576 k-points, 5 steps) on 16 vCPUs (AMD EPYC).", "r²SCAN single point with band energies (10 atoms, 288 k-points, bands at 396 k-points): 25 s on 16 vCPUs (AMD EPYC).", "r²SCAN single point with density of states (10 atoms, 128 k-points, 1,024-point k-mesh for the density of states): 18 s on 16 vCPUs (AMD EPYC).", "r²SCAN+SOC single point with density of states (10 atoms, 128 k-points, 1,024-point k-mesh for the density of states): 55 s on 16 vCPUs (AMD EPYC).", "Together these used 2.2 vCPU-hours."]}}